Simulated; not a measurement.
{"formula": "C12H9ClN2O4S", "space_group": "Cc", "property": "relaxed structure and formation energy", "method": {"name": "r²SCAN+rVV10", "program": "dft", "known_error": "On molecular and organic crystals with hydrogen in our tests, none with a Hubbard U, it put 14 formation energies 0.1 eV per atom below their measured enthalpies, and made volumes 5% too small, on average. Its competing phases and elements may have used any of our builds. Put on one zero, their energies agreed within 0.13 meV per atom in nine of ten, but about one magnetic run in fifty ended in another state."}, "notes": ["The hull is built from a list of measured and predicted phases of these elements, in the same method. Most of those were relaxed by a learned potential and then loosely by DFT, which in a few left the potential's cell as it was.", "The formation energy leaves out zero-point energy, which matters with so much hydrogen, and in our tests those of compounds rich in N–H bonds lay 0.06 to 0.19 eV per atom below their measured enthalpies.", "The cohesive energy is relative to free atoms, and not to free molecules.", "An organic compound can lie far above the hull and still keep, since its bonds change only over high barriers.", "The groups are judged by their atoms' distances, and leave out bonds to metals.", "A label such as C1 counts that element's sites, in the structure's order.", "The formation energy is relative to graphite, H₂ molecules, O₂ molecules, N₂ molecules, orthorhombic S₈ and Cl₂ molecules.", "Our list of phases has no other structure of this formula, so none was compared.", "In a crystal of molecules, the gap in r²SCAN+rVV10 was typically 35 to 45% narrower than by G₀W₀ in our tests."], "structure": {"cell": {"a": 4.984, "b": 12.88, "c": 19.222, "beta": 96.99}, "sites": [["C", "4a", 0, 0.0237, 0], ["C", "4a", 0.0129, 0.0391, 0.7583], ["C", "4a", 0.0449, 0.116, 0.966], ["C", "4a", 0.0923, 0.0437, 0.2198], ["C", "4a", 0.1324, 0.1359, 0.7515], ["C", "4a", 0.15, 0.0637, 0.4872], ["C", "4a", 0.2366, 0.1198, 0.9192], ["C", "4a", 0.2898, 0.0277, 0.176], ["C", "4a", 0.326, 0.1516, 0.7062], ["C", "4a", 0.3492, 0.0599, 0.4425], ["C", "4a", 0.3902, 0.0323, 0.908], ["C", "4a", 0.4071, 0.0685, 0.6679], ["H", "4a", 0.0409, 0.4639, 0.372], ["H", "4a", 0.0056, 0.1194, 0.2251], ["H", "4a", 0.0575, 0.4214, 0.1324], ["H", "4a", 0.3489, 0.4802, 0.5358], ["H", "4a", 0.3617, 0.4722, 0.2935], ["H", "4a", 0.414, 0.2272, 0.7004], ["H", "4a", 0.4646, 0.2282, 0.8724], ["H", "4a", 0.4693, 0.1279, 0.4344], ["H", "4a", 0.4307, 0.3152, 0.4759], ["O", "4a", 0.078, 0.3939, 0.6065], ["O", "4a", 0.1444, 0.334, 0.7833], ["O", "4a", 0.2582, 0.1992, 0.1411], ["O", "4a", 0.2927, 0.2788, 0.3266], ["N", "4a", 0.2705, 0.2141, 0.8819], ["N", "4a", 0.3811, 0.1173, 0.1384], ["S", "4a", 0.0639, 0.2359, 0.8096], ["Cl", "4a", 0.0848, 0.1793, 0.5282]], "relaxed_in": "r²SCAN+rVV10", "before_relaxation": {"source": "a measured one from the Crystallography Open Database", "space_group": "Cc", "cell": {"a": 5.088, "b": 13.031, "c": 19.886, "beta": 94.19}, "sites": [["C", "4a", 0, 0.0266, 0], ["C", "4a", 0.0234, 0.0392, 0.7622], ["C", "4a", 0.0436, 0.1171, 0.9658], ["C", "4a", 0.098, 0.0418, 0.2238], ["C", "4a", 0.1435, 0.1327, 0.7572], ["C", "4a", 0.1439, 0.0586, 0.4888], ["C", "4a", 0.2322, 0.1193, 0.9199], ["C", "4a", 0.2931, 0.0268, 0.1807], ["C", "4a", 0.3356, 0.1475, 0.7127], ["C", "4a", 0.3402, 0.0564, 0.4445], ["C", "4a", 0.3805, 0.0325, 0.9099], ["C", "4a", 0.4115, 0.0664, 0.6737], ["H", "4a", 0.0097, 0.4655, 0.3791], ["H", "4a", 0.0178, 0.1056, 0.2268], ["H", "4a", 0.0401, 0.4249, 0.1432], ["H", "4a", 0.3712, 0.4757, 0.5308], ["H", "4a", 0.3914, 0.4694, 0.2917], ["H", "4a", 0.4137, 0.2115, 0.7091], ["H", "4a", 0.4236, 0.217, 0.8708], ["H", "4a", 0.4431, 0.1141, 0.4382], ["H", "4a", 0.4461, 0.3243, 0.4739], ["O", "4a", 0.0691, 0.3958, 0.609], ["O", "4a", 0.1539, 0.3275, 0.7872], ["O", "4a", 0.2575, 0.1952, 0.1442], ["O", "4a", 0.3098, 0.2821, 0.3319], ["N", "4a", 0.2668, 0.2117, 0.8822], ["N", "4a", 0.3788, 0.1153, 0.1413], ["S", "4a", 0.0739, 0.2318, 0.8139], ["Cl", "4a", 0.0802, 0.1718, 0.5308]]}}, "values": {"formation_energy_eV_per_atom": -0.156, "energy_above_hull_meV_per_atom": 394, "cohesive_energy_eV_per_atom": 4.95, "band_gap_eV": 2.24, "gap_is_direct": false, "least_direct_gap_eV": 2.28, "density_g_per_cm3": 1.7, "volume_Å3_per_atom": 10.56, "magnetic_order": "none", "covalent_groups_of_non_metals_per_formula_unit": {"C12H9ClN2O4S": 1}, "dimensions_of_bonding": 0, "is_polar": true, "nearest_neighbours_Å": {"H–N": 1.02, "C–H": 1.08, "O–N": 1.22, "C–C": 1.38, "O–S": 1.44, "C–Cl": 1.73}, "neighbours": {"C1, C2, C3, C4, C9, C10, C11 and C12": "1 H at 1.08 Å and 2 C at 1.38 to 1.39 Å (C–C–C 118 to 120°)", "C5": "2 C at 1.39 Å (122° apart) and 1 S at 1.77 Å", "C6": "2 C at 1.39 Å (121° apart) and 1 Cl at 1.73 Å", "C7 and C8": "2 C at 1.39 Å and 1 N at 1.43 to 1.46 Å", "H1, H2, H3, H4, H5, H6, H8 and H9": "1 C at 1.08 Å", "H7": "1 N at 1.02 Å, facing 1 O at 1.95 Å (N–H···O 159°)", "O1 and O3": "1 N at 1.22 to 1.23 Å", "O2 and O4": "1 S at 1.44 Å", "N1": "1 H at 1.02 Å, 1 C at 1.43 Å and 1 S at 1.65 Å (C–N–S 118°)", "N2": "2 O at 1.22 and 1.23 Å (124° apart) and 1 C at 1.46 Å", "S": "2 O at 1.44 Å (120° apart), 1 N at 1.65 Å and 1 C at 1.77 Å", "Cl": "1 C at 1.73 Å"}, "lowest_mixture_of_other_formulas": [{"formula": "C", "share_of_atoms": 0.362}, {"formula": "NH4HCO3", "space_group": "Pccn", "share_of_atoms": 0.345, "formation_energy_eV_per_atom": -0.965, "structure_is_from": "the Materials Project"}, {"formula": "NH4Cl", "space_group": "P-43m", "share_of_atoms": 0.207, "formation_energy_eV_per_atom": -0.706, "structure_is_from": "the Materials Project"}, {"formula": "CO2", "space_group": "Pa-3", "share_of_atoms": 0.052, "formation_energy_eV_per_atom": -1.384, "structure_is_from": "the Materials Project"}, {"formula": "S", "share_of_atoms": 0.035}], "energy_above_that_mixture_meV_per_atom": 394}, "measured": ["Measured at an unlisted temperature: a = 5.088 Å, b = 13.031 Å, c = 19.886 Å and β = 94.19° (Chaithanya et al., Acta Crystallographica E, 2013; COD 2237122). The relaxed volume is 6.9% smaller. In the measured cell, the relaxed fractional coordinates put every atom but H within 0.11 Å of its measured place, and every H within 0.28 Å. A measured place of H is often rough, above all where it was found with X-rays, which hardly see H and put it too near the atom that it is bonded to."], "notes_on_the_results": {"notes": ["DFT reaches this structure both by itself and after a learned potential has taken the relaxation's first steps. No distortion of lower symmetry was looked for, except any that an order of spins or orbitals brings, so the crystal may be unstable against one.", "Its volume ends 7% smaller than in the measured structure from which it began. The calculation leaves out thermal and zero-point expansion.", "The strongest bonds, judged by their lengths, form separate C₁₂H₉O₄N₂SCl groups, and the shortest contact between those is H–O at 1.95 Å. Between atoms other than H it is O–N at 2.93 Å.", "No moments survive from a start with parallel spins.", "The band gap is indirect, from Γ to the zone-boundary point k = (0.5, 0.5, −0.5). The least direct gap lies at the zone-boundary point k = (0.5, 0.5, 0). Here k is in the reciprocal axes of the conventional cell."]}, "run_times": {"relaxation_and_ground_state": ["The learned potential PET-MAD, first guess at the structure, which DFT may not use (58 atoms): 42 s on 4 vCPUs (AMD EPYC).", "r²SCAN+rVV10 single point, 2 runs (58 atoms, 20 k-points, spin-polarised): 16 to 22 s each on 16 vCPUs (AMD EPYC).", "r²SCAN+rVV10 relaxation, 5 runs (58 atoms): from 9 s (24 k-points, 2 steps) to 90 s (20 k-points, 13 steps) on 16 vCPUs, summing to 3.1 min.", "r²SCAN+rVV10 single point with band energies, 3 runs (58 atoms, 24 k-points): from 13 s (bands at 17 k-points) to 56 s (bands at 64 k-points) on 16 vCPUs, summing to 94 s.", "Together these used 88 vCPU-minutes."]}}